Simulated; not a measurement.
{"material": "amorphous Al₀.₇Sm₀.₃O₁.₅ on SiGe", "family": "amorphous insulators on silicon, germanium and other cubic channels", "design": {"channel": "SiGe", "host": "Al", "guest": "Sm", "share": 0.3, "nitrogen": 0}, "what": "one periodic stack of amorphous Al₀.₇Sm₀.₃O₁.₅ and SiGe(001), with two interfaces", "formula": "Al35Sm15Ge44O91Si44", "method": "A stack is periodic, with two abrupt interfaces on SiGe(001), and has no native oxide, interlayer, hydrogen or fixed charge. The insulator has just enough extra anions to take the electrons of the faces' cut bonds. The channel is an unstrained, ordered cell of eight atoms, and not a random alloy. The insulator was melted and quenched between the faces by the learned potential PET-MAD, with every mass set to 25 u, under restraints that keep the channel whole, its back bonds free of anions, the anions apart and the film unpolarised. Then r²SCAN relaxed it for up to about eight steps at one k-point, with the channel's inner planes held, and lined up the two sides by the potentials at their atoms. The insulator's edges are medians over 6 cells of the glass alone, which PET-MAD quenched and r²SCAN relaxed. They are from PBE0 with 1/ε∞ of exact exchange, in one snapshot of PET-MAD's zero-point and 300 K vibrations. The channel's edges are HSE06's at r²SCAN's lattice, with the valence edge raised as spin–orbit coupling raises r²SCAN's. The code is our DFT code, but for the channel's lattice and spin–orbit shift and the glass's ε∞, which are VASP's.", "check_against_measurements": {"summary": "This method failed its check, against internal photoemission from one group on 12 channels and photoemission from seven groups on silicon. Between channels, a change in the insulator's conduction edge over the channel's valence edge was 0.68 eV off (root mean square), where 0.5 was allowed and predicting no change gives 0.70. A change of insulator was 0.69 eV off for electrons, against 0.64, and 0.87 for holes, against 0.92. Without silica, both were about twice as far off as predicting no change. Against internal photoemission, the conduction edges of insulators other than silica lay 0.5 eV too low on silicon, on average, and 0.5 eV too high on germanium. Barriers for holes were 0.7 eV too high on average, and Al₂O₃'s and HfO₂'s on silicon 0.9 to 2.3 eV too high. Nine of the alloy channels weren't compared, SiGe among them. The channel's gap, which the barrier for electrons subtracts, is unchecked, as are the density, the permittivity and the bonds.", "properties": {}}, "known_limit": "Where our DFT code holds a lanthanide's 4f shell in the core, it uses pslibrary's PAW files with an added f projector. That projector was set by agreement with VASP, so a repeat in VASP isn't wholly independent.", "caveats": ["The potential feels no long-range field, and it sets where the ions near the interface end up, and so the interface's dipole. Melting eight pairs again in r²SCAN moved their mean barriers by up to 0.7 eV, and the standard errors leave that out.", "A stack has a gap if r²SCAN gives it over 0.3 eV at its one k-point. The others are averaged in, and the mean is unsound if they are the majority.", "The learned potential treated Sm as Y. DFT has Sm with its 4f shell in the core, so the edges leave out any 4f levels.", "By our own rule, a cell is partly crystallised if its cations' strongest Bragg peak is over half a perfect crystal's. Glassy ones have 0.15 to 0.4 of it, and some lie between.", "The hybrid's gaps of these glasses can miss those of real films by about 2 eV either way. Silica's is 9.9 eV against a measured 8.9 (Afanas'ev and Stesmans, 2000)."], "this_stack": {"electron_barrier_ev": 2.731, "hole_barrier_ev": 2.972, "r2scan_gap_at_one_k_point_ev": 1.103}, "mean_of_all_stacks": {"electron_barrier_ev": 2.265, "hole_barrier_ev": 3.437, "percent_with_a_gap": 90.0}, "partly_crystallised": false, "strongest_bragg_peak_of_the_cations": 0.259, "mean_atom_of_the_channel_faces": {"bonds_to_insulator_anions": 2.0, "bonds_to_insulator_cations": 0.062, "bonds_along_the_face": 0.0, "share_with_under_four_bonds": 0.0}, "largest_force_left_ev_angstrom": 0.118, "quench_ps": 13.8, "structure_from_learned_potential": {"lattice_angstrom": [[11.106, 0.0, 0.0], [0.0, 11.106, 0.0], [0.0, 0.0, 30.319]], "sites_fractional": [["Si", 0.0247, 0.0085, 0.4546], ["Ge", 0.2186, 0.2566, 0.4648], ["Si", 0.9693, 0.4936, 0.4507], ["Ge", 0.2855, 0.7679, 0.4553], ["Si", 0.4768, 0.9914, 0.4625], ["Ge", 0.7775, 0.2659, 0.4586], ["Si", 0.5356, 0.5112, 0.4623], ["Ge", 0.7304, 0.7354, 0.4528], ["Si", 0.1145, 0.3828, 0.4115], ["Ge", 0.3719, 0.1342, 0.4179], ["Si", 0.1317, 0.8714, 0.4117], ["Ge", 0.3975, 0.6202, 0.4135], ["Si", 0.6262, 0.3724, 0.4138], ["Ge", 0.8856, 0.1221, 0.4119], ["Si", 0.6112, 0.8835, 0.4139], ["Ge", 0.8692, 0.6274, 0.4049], ["Si", 0.0048, 0.2509, 0.3656], ["Ge", 0.25, 0.0064, 0.3675], ["Si", 0.0049, 0.7523, 0.3659], ["Ge", 0.2521, 0.5035, 0.3686], ["Si", 0.5004, 0.2499, 0.369], ["Ge", 0.7464, 0.0002, 0.3682], ["Si", 0.5064, 0.7517, 0.3659], ["Ge", 0.7417, 0.4958, 0.3641], ["Si", 0.1223, 0.125, 0.3205], ["Ge", 0.3778, 0.375, 0.3205], ["Si", 0.1223, 0.625, 0.3205], ["Ge", 0.3778, 0.875, 0.3205], ["Si", 0.6223, 0.125, 0.3205], ["Ge", 0.8778, 0.375, 0.3205], ["Si", 0.6223, 0.625, 0.3205], ["Ge", 0.8778, 0.875, 0.3205], ["Si", 0.0027, 0.0, 0.2747], ["Ge", 0.2472, 0.25, 0.2747], ["Si", 0.0027, 0.5, 0.2747], ["Ge", 0.2472, 0.75, 0.2747], ["Si", 0.5027, 0.0, 0.2747], ["Ge", 0.7472, 0.25, 0.2747], ["Si", 0.5027, 0.5, 0.2747], ["Ge", 0.7472, 0.75, 0.2747], ["Si", 0.1223, 0.375, 0.2289], ["Ge", 0.3778, 0.125, 0.2289], ["Si", 0.1223, 0.875, 0.2289], ["Ge", 0.3778, 0.625, 0.2289], ["Si", 0.6223, 0.375, 0.2289], ["Ge", 0.8778, 0.125, 0.2289], ["Si", 0.6223, 0.875, 0.2289], ["Ge", 0.8778, 0.625, 0.2289], ["Si", 0.0027, 0.25, 0.1832], ["Ge", 0.2472, 0.0, 0.1832], ["Si", 0.0027, 0.75, 0.1832], ["Ge", 0.2472, 0.5, 0.1832], ["Si", 0.5027, 0.25, 0.1832], ["Ge", 0.7472, 0.0, 0.1832], ["Si", 0.5027, 0.75, 0.1832], ["Ge", 0.7472, 0.5, 0.1832], ["Si", 0.1223, 0.125, 0.1374], ["Ge", 0.3778, 0.375, 0.1374], ["Si", 0.1223, 0.625, 0.1374], ["Ge", 0.3778, 0.875, 0.1374], ["Si", 0.6223, 0.125, 0.1374], ["Ge", 0.8778, 0.375, 0.1374], ["Si", 0.6223, 0.625, 0.1374], ["Ge", 0.8778, 0.875, 0.1374], ["Si", 0.0032, 0.0008, 0.0905], ["Ge", 0.2547, 0.2469, 0.0879], ["Si", 0.0046, 0.5026, 0.0931], ["Ge", 0.2508, 0.7454, 0.0936], ["Si", 0.4986, 0.0077, 0.0907], ["Ge", 0.7561, 0.2423, 0.0907], ["Si", 0.5097, 0.4955, 0.0902], ["Ge", 0.7461, 0.7527, 0.0885], ["Si", 0.1325, 0.3883, 0.0476], ["Ge", 0.391, 0.1292, 0.0365], ["Si", 0.1251, 0.8694, 0.0494], ["Ge", 0.3904, 0.6322, 0.0482], ["Si", 0.6351, 0.367, 0.0448], ["Ge", 0.895, 0.1323, 0.0402], ["Si", 0.6186, 0.8905, 0.0443], ["Ge", 0.8895, 0.629, 0.0458], ["Si", 0.0121, 0.2835, 0.999], ["Ge", 0.2611, 0.9711, 0.0006], ["Si", 0.0309, 0.7334, 0.0001], ["Ge", 0.2474, 0.5301, 0.0005], ["Si", 0.5405, 0.2473, 0.9896], ["Ge", 0.7392, 0.0233, 0.9956], ["Si", 0.4818, 0.7782, 0.0012], ["Ge", 0.7842, 0.4792, 0.002], ["O", 0.3789, 0.8894, 0.477], ["Al", 0.9641, 0.257, 0.6888], ["Sm", 0.5452, 0.7672, 0.6293], ["Al", 0.5648, 0.5477, 0.6939], ["O", 0.4844, 0.1336, 0.8118], ["O", 0.3164, 0.3063, 0.892], ["O", 0.3679, 0.8552, 0.9789], ["O", 0.9132, 0.0987, 0.813], ["Al", 0.8148, 0.6744, 0.8348], ["Al", 0.4846, 0.4622, 0.5612], ["O", 0.8778, 0.3889, 0.4668], ["O", 0.9801, 0.9572, 0.5028], ["O", 0.1355, 0.8048, 0.7837], ["O", 0.7658, 0.2201, 0.5157], ["O", 0.1399, 0.6449, 0.9854], ["Al", 0.3322, 0.6311, 0.7028], ["O", 0.1743, 0.07, 0.7819], ["O", 0.2141, 0.3687, 0.6091], ["O", 0.0267, 0.6404, 0.721], ["O", 0.56, 0.9089, 0.6845], ["O", 0.173, 0.0136, 0.5761], ["O", 0.774, 0.9425, 0.9488], ["O", 0.7655, 0.2709, 0.6009], ["O", 0.3857, 0.0163, 0.7175], ["Sm", 0.3639, 0.3965, 0.7563], ["O", 0.6314, 0.6162, 0.4817], ["Al", 0.0812, 0.411, 0.8261], ["O", 0.6606, 0.0352, 0.7611], ["O", 0.5356, 0.7102, 0.9594], ["Al", 0.2501, 0.8162, 0.8233], ["O", 0.6654, 0.6466, 0.6677], ["O", 0.9698, 0.7819, 0.9563], ["Al", 0.2152, 0.2735, 0.6561], ["O", 0.6897, 0.5011, 0.7372], ["Sm", 0.0544, 0.7265, 0.6328], ["O", 0.2197, 0.3212, 0.517], ["Al", 0.6868, 0.3514, 0.7162], ["O", 0.6401, 0.1535, 0.9624], ["O", 0.8279, 0.3453, 0.6858], ["O", 0.2308, 0.8872, 0.8745], ["O", 0.8172, 0.5387, 0.8641], ["O", 0.1698, 0.93, 0.6534], ["O", 0.2097, 0.3325, 0.801], ["O", 0.9873, 0.3429, 0.5572], ["O", 0.072, 0.5574, 0.8111], ["O", 0.1537, 0.135, 0.8793], ["Al", 0.043, 0.6774, 0.7789], ["Sm", 0.8374, 0.897, 0.5637], ["O", 0.9486, 0.9215, 0.6336], ["O", 0.5746, 0.1522, 0.6477], ["O", 0.1714, 0.9961, 0.9554], ["Al", 0.4052, 0.4225, 0.9155], ["O", 0.9784, 0.7545, 0.568], ["O", 0.683, 0.3194, 0.8793], ["O", 0.7986, 0.8536, 0.7063], ["O", 0.862, 0.1865, 0.907], ["Al", 0.8713, 0.2419, 0.7888], ["Sm", 0.3602, 0.7179, 0.9082], ["Al", 0.1165, 0.518, 0.7034], ["O", 0.0937, 0.3655, 0.6902], ["O", 0.0069, 0.9759, 0.727], ["O", 0.1051, 0.2501, 0.9609], ["O", 0.9685, 0.2116, 0.7447], ["Al", 0.1665, 0.2741, 0.9084], ["Sm", 0.4743, 0.6473, 0.8087], ["O", 0.0109, 0.5842, 0.488], ["Sm", 0.8235, 0.6504, 0.7153], ["Al", 0.8959, 0.9642, 0.687], ["Al", 0.0658, 0.0353, 0.6239], ["Al", 0.6661, 0.9079, 0.7281], ["Al", 0.7027, 0.6534, 0.5438], ["O", 0.7159, 0.0429, 0.5893], ["O", 0.9071, 0.6002, 0.6492], ["O", 0.1124, 0.5536, 0.5648], ["Al", 0.585, 0.171, 0.769], ["O", 0.4315, 0.5999, 0.6548], ["O", 0.3505, 0.5401, 0.575], ["O", 0.577, 0.8179, 0.764], ["O", 0.3036, 0.6774, 0.8421], ["O", 0.4597, 0.5813, 0.7359], ["O", 0.7493, 0.5207, 0.9485], ["Al", 0.075, 0.0565, 0.5346], ["O", 0.3054, 0.5189, 0.9463], ["O", 0.4877, 0.4354, 0.5037], ["O", 0.7807, 0.7684, 0.5063], ["O", 0.24, 0.5401, 0.7382], ["O", 0.3483, 0.1739, 0.6518], ["O", 0.2488, 0.6905, 0.5022], ["Al", 0.7005, 0.18, 0.9041], ["Al", 0.8767, 0.2386, 0.5604], ["Al", 0.8741, 0.0693, 0.8683], ["O", 0.6607, 0.6396, 0.8242], ["O", 0.7209, 0.2717, 0.7727], ["O", 0.9741, 0.9596, 0.8899], ["Al", 0.2681, 0.9113, 0.6075], ["O", 0.239, 0.764, 0.5925], ["O", 0.0788, 0.1716, 0.6541], ["Sm", 0.7674, 0.4824, 0.6221], ["O", 0.335, 0.7849, 0.7093], ["O", 0.3488, 0.3843, 0.6744], ["O", 0.4181, 0.9413, 0.6179], ["O", 0.5986, 0.4055, 0.6662], ["Al", 0.1339, 0.3904, 0.5601], ["O", 0.5376, 0.0632, 0.5023], ["O", 0.9028, 0.3712, 0.9803], ["O", 0.4826, 0.5449, 0.8901], ["O", 0.5131, 0.7962, 0.8705], ["O", 0.7093, 0.0533, 0.8671], ["O", 0.8278, 0.5586, 0.5558], ["O", 0.9242, 0.3553, 0.8207], ["Sm", 0.5658, 0.9455, 0.8284], ["Sm", 0.5949, 0.1708, 0.5573], ["Al", 0.4774, 0.29, 0.652], ["O", 0.8856, 0.7087, 0.7857], ["Al", 0.3096, 0.4949, 0.6311], ["O", 0.8029, 0.7758, 0.8796], ["Al", 0.2429, 0.6456, 0.5554], ["O", 0.5338, 0.2708, 0.7275], ["O", 0.4873, 0.4428, 0.8063], ["O", 0.4907, 0.3247, 0.5905], ["Al", 0.0232, 0.0787, 0.7705], ["Sm", 0.6759, 0.4352, 0.8208], ["O", 0.1999, 0.5899, 0.6588], ["O", 0.0761, 0.3844, 0.8843], ["Sm", 0.8797, 0.3901, 0.9014], ["O", 0.3713, 0.8803, 0.7919], ["Al", 0.88, 0.8573, 0.9197], ["Al", 0.4498, 0.0427, 0.664], ["Sm", 0.2897, 0.1721, 0.8287], ["Al", 0.9717, 0.6122, 0.5427], ["Sm", 0.2029, 0.9316, 0.7287], ["Al", 0.1335, 0.9889, 0.9003], ["O", 0.6034, 0.5574, 0.5751], ["O", 0.9627, 0.1019, 0.572], ["O", 0.6842, 0.7796, 0.5808], ["O", 0.1169, 0.1159, 0.4807], ["Al", 0.7324, 0.1412, 0.6352], ["O", 0.488, 0.3383, 0.9547], ["Al", 0.4424, 0.8751, 0.7371], ["Sm", 0.6495, 0.647, 0.9048], ["O", 0.8407, 0.1093, 0.6748]]}, "structure_after_r2scan": {"lattice_angstrom": [[11.106, 0.0, 0.0], [0.0, 11.106, 0.0], [0.0, 0.0, 30.319]], "sites_fractional": [["Si", 0.0191, 0.0059, 0.4525], ["Ge", 0.2105, 0.2524, 0.4642], ["Si", 0.9652, 0.4886, 0.4503], ["Ge", 0.2786, 0.7642, 0.4547], ["Si", 0.4719, 0.9825, 0.4601], ["Ge", 0.774, 0.2636, 0.4584], ["Si", 0.5266, 0.5062, 0.4606], ["Ge", 0.7231, 0.7297, 0.4506], ["Si", 0.1115, 0.3794, 0.4112], ["Ge", 0.3687, 0.1327, 0.4185], ["Si", 0.1275, 0.8675, 0.4111], ["Ge", 0.3902, 0.6182, 0.4128], ["Si", 0.6231, 0.3684, 0.4139], ["Ge", 0.8794, 0.1207, 0.4113], ["Si", 0.6071, 0.8776, 0.4122], ["Ge", 0.8662, 0.624, 0.4048], ["Si", 0.0015, 0.2485, 0.3652], ["Ge", 0.2475, 0.0043, 0.3674], ["Si", 0.001, 0.7496, 0.3652], ["Ge", 0.2487, 0.4999, 0.3676], ["Si", 0.4975, 0.2475, 0.3685], ["Ge", 0.7434, 0.9965, 0.3672], ["Si", 0.5018, 0.747, 0.3649], ["Ge", 0.7389, 0.4924, 0.3638], ["Si", 0.1223, 0.125, 0.3205], ["Ge", 0.3778, 0.375, 0.3205], ["Si", 0.1223, 0.625, 0.3205], ["Ge", 0.3778, 0.875, 0.3205], ["Si", 0.6223, 0.125, 0.3205], ["Ge", 0.8778, 0.375, 0.3205], ["Si", 0.6223, 0.625, 0.3205], ["Ge", 0.8778, 0.875, 0.3205], ["Si", 0.0027, 0.0, 0.2747], ["Ge", 0.2472, 0.25, 0.2747], ["Si", 0.0027, 0.5, 0.2747], ["Ge", 0.2472, 0.75, 0.2747], ["Si", 0.5027, 0.0, 0.2747], ["Ge", 0.7472, 0.25, 0.2747], ["Si", 0.5027, 0.5, 0.2747], ["Ge", 0.7472, 0.75, 0.2747], ["Si", 0.1223, 0.375, 0.2289], ["Ge", 0.3778, 0.125, 0.2289], ["Si", 0.1223, 0.875, 0.2289], ["Ge", 0.3778, 0.625, 0.2289], ["Si", 0.6223, 0.375, 0.2289], ["Ge", 0.8778, 0.125, 0.2289], ["Si", 0.6223, 0.875, 0.2289], ["Ge", 0.8778, 0.625, 0.2289], ["Si", 0.0027, 0.25, 0.1832], ["Ge", 0.2472, 0.0, 0.1832], ["Si", 0.0027, 0.75, 0.1832], ["Ge", 0.2472, 0.5, 0.1832], ["Si", 0.5027, 0.25, 0.1832], ["Ge", 0.7472, 0.0, 0.1832], ["Si", 0.5027, 0.75, 0.1832], ["Ge", 0.7472, 0.5, 0.1832], ["Si", 0.1223, 0.125, 0.1374], ["Ge", 0.3778, 0.375, 0.1374], ["Si", 0.1223, 0.625, 0.1374], ["Ge", 0.3778, 0.875, 0.1374], ["Si", 0.6223, 0.125, 0.1374], ["Ge", 0.8778, 0.375, 0.1374], ["Si", 0.6223, 0.625, 0.1374], ["Ge", 0.8778, 0.875, 0.1374], ["Si", 0.0015, 0.0002, 0.091], ["Ge", 0.2544, 0.247, 0.0892], ["Si", 0.002, 0.5044, 0.0942], ["Ge", 0.2472, 0.747, 0.0943], ["Si", 0.4966, 0.0081, 0.0913], ["Ge", 0.7558, 0.242, 0.0914], ["Si", 0.5081, 0.4948, 0.0916], ["Ge", 0.7466, 0.7528, 0.0899], ["Si", 0.1275, 0.3852, 0.0505], ["Ge", 0.386, 0.1283, 0.0368], ["Si", 0.1199, 0.8687, 0.0491], ["Ge", 0.3847, 0.6279, 0.0505], ["Si", 0.6318, 0.3662, 0.0465], ["Ge", 0.8912, 0.1284, 0.0407], ["Si", 0.6164, 0.887, 0.0468], ["Ge", 0.8868, 0.6295, 0.0462], ["Si", 0.0064, 0.2818, 0.0022], ["Ge", 0.257, 0.9699, 0.002], ["Si", 0.0283, 0.7312, 0.9998], ["Ge", 0.2397, 0.5249, 0.0041], ["Si", 0.5382, 0.2432, 0.9928], ["Ge", 0.7344, 0.0173, 0.9985], ["Si", 0.4774, 0.7752, 0.0059], ["Ge", 0.7794, 0.4779, 0.0053], ["O", 0.3717, 0.8848, 0.4763], ["Al", 0.9527, 0.2501, 0.6896], ["Sm", 0.5245, 0.7575, 0.6263], ["Al", 0.553, 0.5358, 0.6933], ["O", 0.4843, 0.117, 0.8135], ["O", 0.3099, 0.2931, 0.8963], ["O", 0.3655, 0.8538, 0.9838], ["O", 0.9056, 0.0919, 0.8145], ["Al", 0.7997, 0.675, 0.8348], ["Al", 0.4712, 0.4567, 0.5593], ["O", 0.8754, 0.3844, 0.4681], ["O", 0.9727, 0.9557, 0.5004], ["O", 0.1231, 0.7976, 0.7856], ["O", 0.7578, 0.2154, 0.515], ["O", 0.1422, 0.6465, 0.9858], ["Al", 0.3245, 0.6178, 0.7021], ["O", 0.1606, 0.059, 0.781], ["O", 0.2002, 0.3609, 0.6089], ["O", 0.0205, 0.6365, 0.7212], ["O", 0.5473, 0.9052, 0.6833], ["O", 0.163, 0.0095, 0.5739], ["O", 0.768, 0.9297, 0.9533], ["O", 0.752, 0.2615, 0.6005], ["O", 0.376, 0.009, 0.7179], ["Sm", 0.3505, 0.3762, 0.7571], ["O", 0.6226, 0.6113, 0.4798], ["Al", 0.0733, 0.401, 0.8273], ["O", 0.6613, 0.026, 0.7599], ["O", 0.5282, 0.7015, 0.9651], ["Al", 0.2375, 0.8232, 0.8241], ["O", 0.6521, 0.6345, 0.6662], ["O", 0.9641, 0.7707, 0.9552], ["Al", 0.202, 0.2669, 0.6563], ["O", 0.6758, 0.4892, 0.738], ["Sm", 0.0479, 0.7217, 0.6329], ["O", 0.1993, 0.3113, 0.5175], ["Al", 0.6757, 0.3399, 0.7167], ["O", 0.6369, 0.148, 0.9663], ["O", 0.8176, 0.3389, 0.6867], ["O", 0.2253, 0.9307, 0.8658], ["O", 0.8036, 0.5403, 0.8646], ["O", 0.1601, 0.9242, 0.6503], ["O", 0.197, 0.3154, 0.8046], ["O", 0.9689, 0.347, 0.5612], ["O", 0.0621, 0.5434, 0.8082], ["O", 0.1236, 0.1449, 0.8822], ["Al", 0.0335, 0.6697, 0.7796], ["Sm", 0.827, 0.8936, 0.5612], ["O", 0.9382, 0.9213, 0.6323], ["O", 0.5608, 0.1479, 0.6478], ["O", 0.1736, 0.9826, 0.9542], ["Al", 0.3974, 0.41, 0.9184], ["O", 0.9733, 0.7504, 0.5662], ["O", 0.6719, 0.3154, 0.8833], ["O", 0.7866, 0.8466, 0.7027], ["O", 0.8553, 0.1825, 0.9109], ["Al", 0.8653, 0.2353, 0.7902], ["Sm", 0.3433, 0.7042, 0.9155], ["Al", 0.1075, 0.5107, 0.7045], ["O", 0.0836, 0.358, 0.6913], ["O", 0.9902, 0.9674, 0.7265], ["O", 0.0985, 0.2522, 0.9635], ["O", 0.9593, 0.2042, 0.7455], ["Al", 0.1572, 0.2791, 0.9104], ["Sm", 0.4485, 0.6416, 0.8099], ["O", 0.0082, 0.5768, 0.4881], ["Sm", 0.8106, 0.6415, 0.716], ["Al", 0.8828, 0.9599, 0.6854], ["Al", 0.0564, 0.0312, 0.6223], ["Al", 0.6566, 0.9019, 0.7258], ["Al", 0.6905, 0.6477, 0.5407], ["O", 0.7028, 0.0345, 0.5916], ["O", 0.899, 0.593, 0.6489], ["O", 0.1027, 0.5508, 0.5655], ["Al", 0.5827, 0.1578, 0.7703], ["O", 0.4212, 0.5837, 0.6539], ["O", 0.3376, 0.5316, 0.574], ["O", 0.5703, 0.8098, 0.7612], ["O", 0.2763, 0.6869, 0.8488], ["O", 0.4503, 0.5694, 0.7355], ["O", 0.7473, 0.5208, 0.9518], ["Al", 0.0662, 0.0551, 0.5327], ["O", 0.2958, 0.5011, 0.9507], ["O", 0.4743, 0.4311, 0.5017], ["O", 0.7739, 0.7615, 0.5037], ["O", 0.2317, 0.5321, 0.739], ["O", 0.3347, 0.1667, 0.6522], ["O", 0.2439, 0.6836, 0.5012], ["Al", 0.6948, 0.1761, 0.907], ["Al", 0.8649, 0.2352, 0.5604], ["Al", 0.8703, 0.0693, 0.8705], ["O", 0.6445, 0.6437, 0.8246], ["O", 0.7155, 0.2615, 0.7743], ["O", 0.9659, 0.9566, 0.8928], ["Al", 0.2601, 0.9092, 0.6048], ["O", 0.2433, 0.7587, 0.5914], ["O", 0.0662, 0.1651, 0.654], ["Sm", 0.7567, 0.4751, 0.6205], ["O", 0.332, 0.773, 0.7059], ["O", 0.3359, 0.3751, 0.6737], ["O", 0.4082, 0.9448, 0.6157], ["O", 0.5851, 0.3927, 0.6671], ["Al", 0.1182, 0.3867, 0.5608], ["O", 0.5375, 0.0468, 0.5004], ["O", 0.897, 0.37, 0.9851], ["O", 0.4648, 0.5379, 0.893], ["O", 0.4958, 0.7891, 0.8757], ["O", 0.7063, 0.0491, 0.8709], ["O", 0.8174, 0.5576, 0.5532], ["O", 0.917, 0.3448, 0.8243], ["Sm", 0.5706, 0.9287, 0.8303], ["Sm", 0.5782, 0.1598, 0.5578], ["Al", 0.4629, 0.2838, 0.6505], ["O", 0.8774, 0.704, 0.7872], ["Al", 0.2983, 0.4847, 0.6301], ["O", 0.7907, 0.7805, 0.8787], ["Al", 0.2343, 0.6402, 0.5544], ["O", 0.5288, 0.2591, 0.7304], ["O", 0.4681, 0.4361, 0.8095], ["O", 0.4748, 0.3221, 0.5903], ["Al", 0.0095, 0.0682, 0.7702], ["Sm", 0.6633, 0.4292, 0.8209], ["O", 0.1918, 0.5793, 0.6594], ["O", 0.0747, 0.3947, 0.8865], ["Sm", 0.8743, 0.3915, 0.9042], ["O", 0.3627, 0.8617, 0.7901], ["Al", 0.8718, 0.8525, 0.9205], ["Al", 0.4382, 0.0377, 0.664], ["Sm", 0.2791, 0.1446, 0.8324], ["Al", 0.9629, 0.6081, 0.5417], ["Sm", 0.1911, 0.9185, 0.727], ["Al", 0.1209, 0.9975, 0.9011], ["O", 0.5901, 0.552, 0.5718], ["O", 0.9545, 0.1014, 0.5699], ["O", 0.6687, 0.773, 0.577], ["O", 0.112, 0.1108, 0.4785], ["Al", 0.719, 0.1359, 0.6361], ["O", 0.4866, 0.3321, 0.9571], ["Al", 0.4349, 0.8657, 0.7352], ["Sm", 0.6379, 0.6431, 0.9068], ["O", 0.8278, 0.1054, 0.6753]]}, "definitions": "The barrier for holes is the channel's valence edge less the insulator's, and that for electrons is the insulator's conduction edge less the channel's. By our own rule, the glass's valence edge passes over one filled level for every 20 anions, which in oxides usually puts it 0.2 to 0.7 eV under the highest, and with nitrogen can put it further. Its conduction edge passes over up to as many empty levels that are spread over fewer than ten atoms.", "run_times": ["r²SCAN and HSE06 on the channel's crystal in our DFT code (8 atoms): 40 s on 16 vCPUs (AMD EPYC).", "melt, quench and vibrations of the glass with PET-MAD, 6 runs (115 atoms): 1,391 to 3,081 s each on 4 vCPUs (AMD EPYC, Intel Xeon).", "r²SCAN relaxation of the glass in our DFT code, 6 runs (115 atoms): 122 to 533 s each on 16 vCPUs (AMD EPYC, Intel Xeon).", "levels of the glass in our DFT code, once with HSE06 and twice with dielectric-dependent PBE0, 6 runs (115 atoms): 347 to 653 s each on 16 vCPUs (Intel Xeon).", "melt and quench of the insulator on the channel with PET-MAD, 10 runs (229 atoms): 768 to 1,662 s each on 16 vCPUs (AMD EPYC, Intel Xeon).", "r²SCAN relaxation of the stack in our DFT code, 10 runs (229 atoms): 138 to 386 s each on 16 vCPUs (AMD EPYC, Intel Xeon)."]}